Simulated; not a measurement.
{"formula": "NaTaS2", "space_group": "P6_3/mmc", "property": "Bader charges", "method": {"name": "r²SCAN, with Bader's analysis of the density", "program": "our DFT code", "known_error": "In our tests on over 100 crystals, our DFT code's and VASP's mean charges of an element differed by 0.01 e in the median, and by about 0.3 e at most, in perchlorates, where our DFT code's match a calculation with all the electrons."}, "notes": ["A Bader charge is not an oxidation state: in a salt it's usually smaller, and in an alloy it also counts how the atoms share the space.", "Our own script averages the atoms' charges, and gives any maximum of the density on a bond between two like atoms of a non-metal or metalloid to those atoms.", "The values leave out spin–orbit coupling."], "structure": {"cell": {"a": 3.391, "c": 14.186}, "sites": [["Na", "2a", 0, 0, 0], ["Ta", "2b", 0, 0, 0.25], ["S", "4f", "1/3", "2/3", 0.1405]], "relaxed_in": "r²SCAN", "starting_structure": "a calculated one from the Alexandria database"}, "values": {"mean_charges_e": {"Na": 0.84, "Ta": 1.62, "S": -1.23}, "mean_basin_volumes_Å3": {"Na": 8.7, "Ta": 13.8, "S": 24.1}}, "ground_state": {"method": "r²SCAN", "program": "our DFT code", "energy_above_hull_meV_per_atom": 0, "magnetic_order": "none"}, "notes_on_the_results": {"notes": ["The remaining notes are on the crystal's structure and ground state.", "At its size, the gap in r²SCAN is typically 20 to 40% too narrow, by our tests, and can be under half the real one."]}, "run_times": {"this_property": ["Our DFT code, r²SCAN single point with Bader charges (8 atoms, 363 k-points): 21 s on 4 vCPUs (Intel Xeon)."]}}